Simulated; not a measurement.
{"formula": "Li2C2O4", "space_group": "P2_1/c", "property": "relaxed structure and formation energy", "method": {"name": "r²SCAN", "program": "dft", "known_error": "On oxides and halides in our tests, it missed measured formation enthalpies by 0.07 eV per atom and volumes by 1% on average. Its competing phases and elements may have used any of our builds. Put on one zero, their energies agreed within 0.13 meV per atom in nine of ten, but about one magnetic run in fifty ended in another state."}, "notes": ["A learned potential took the relaxation's first steps, and DFT finished it. No distortion of lower symmetry was looked for, except any that an order of spins or orbitals brings, so the crystal may be unstable against one.", "The hull is built from a list of measured and predicted phases of these elements, in the same method. Most of those were relaxed by a learned potential and then loosely by DFT, which in a few left the potential's cell as it was.", "A label such as O1 counts that element's sites, in the structure's order.", "The formation energy is relative to bcc Li, graphite and O₂ molecules.", "Our list of phases has no other structure of this formula, so none was compared.", "The gap in r²SCAN is typically 20 to 30% too narrow, by our tests."], "structure": {"cell": {"a": 3.327, "b": 5.145, "c": 9.304, "beta": 104.84}, "sites": [["Li", "4e", 0.1396, 0.0226, 0.2097], ["C", "4e", 0.4037, 0.1343, 0.5096], ["O", "4e", 0.1514, 0.2252, 0.3976], ["O", "4e", 0.5126, 0.2354, 0.6368]], "relaxed_in": "r²SCAN", "before_relaxation": {"source": "a calculated one from the Materials Project", "space_group": "P2_1/c", "cell": {"a": 3.572, "b": 5.2, "c": 9.533, "beta": 107.29}, "sites": [["Li", "4e", 0.1613, 0.013, 0.209], ["C", "4e", 0.4002, 0.1315, 0.5071], ["O", "4e", 0.1605, 0.219, 0.3913], ["O", "4e", 0.4933, 0.2338, 0.6336]]}}, "values": {"formation_energy_eV_per_atom": -1.715, "energy_above_hull_meV_per_atom": 59, "cohesive_energy_eV_per_atom": 5.43, "band_gap_eV": 4.01, "gap_is_direct": true, "least_direct_gap_eV": 4.01, "density_g_per_cm3": 2.2, "volume_Å3_per_atom": 9.62, "magnetic_order": "none", "dimensions_of_bonding": 3, "is_polar": false, "nearest_neighbours_Å": {"C–O": 1.25, "Li–O": 1.94}, "neighbours": {"Li": "5 O (4 at 1.94 to 2.07 and 1 at 2.37 Å) [distorted LiO₅ square pyramid]", "C": "2 O at 1.25 and 1.26 Å (127° apart) and 1 C at 1.55 Å", "O1": "1 C at 1.25 Å and 2 Li at 1.94 and 2.03 Å", "O2": "1 C at 1.26 Å and 3 Li (1 at 1.99, 1 at 2.07 and 1 at 2.37 Å)"}, "shortest_distances_of_other_pairs_Å": {"Li–Li": 2.9}, "lowest_mixture_of_other_formulas": [{"formula": "Li2CO3", "space_group": "C2/c", "share_of_atoms": 0.75, "formation_energy_eV_per_atom": -2.024, "structure_is_from": "the Materials Project"}, {"formula": "CO2", "space_group": "Pa-3", "share_of_atoms": 0.188, "formation_energy_eV_per_atom": -1.365, "structure_is_from": "the Materials Project"}, {"formula": "C", "share_of_atoms": 0.062}], "energy_above_that_mixture_meV_per_atom": 59}, "measured": ["The measured enthalpy of formation is −1.782 eV per atom, at 298 K, by solution calorimetry, taken here to be of the form with space group P2_1/c (Brown and Taylor, Bureau of Mines Report of Investigations 7450, 1970).", "A measured enthalpy of formation is usually for about 298 K, and from the elements in their standard states. It includes zero-point motion and the heat that the compound and its elements take up from 0 K, which a calculated formation energy leaves out.", "Measured: formation enthalpy -1375 kJ/mol (powder, 298.15 K, solution calorimetry).", "Measured: formation enthalpy -1375 kJ/mol, or -1.782 eV/atom (powder, 298.15 K, solution calorimetry)."], "notes_on_the_results": {"notes": ["Through its 5 O, Li shares edges with 2 Li, and corners with 4 Li (Li–O–Li 99 to 117°). That count leaves out C.", "No moments survive from a start with parallel spins.", "The band gap is direct, at the zone-boundary point k = (0, 0.5, 0.5). The conduction bands are as low at the zone-boundary point k = (0, 0.5, 0), to within 0.01 eV. Here k is in the reciprocal axes of the conventional cell."]}, "run_times": {"relaxation_and_ground_state": ["r²SCAN single point, 2 runs (16 atoms): 9 s (60 k-points, spin-polarised) and 9 s (240 k-points) on 4 vCPUs (AMD EPYC).", "r²SCAN relaxation (16 atoms, 60 k-points, 8 steps): 8 s on 16 vCPUs (AMD EPYC).", "r²SCAN single point with band energies (16 atoms, 60 k-points, bands at 135 k-points): 7 s on 16 vCPUs (AMD EPYC).", "r²SCAN single point with band energies, 2 runs (16 atoms, 60 k-points): 8 s (bands at 9 k-points) and 11 s (bands at 38 k-points) on 4 vCPUs (AMD EPYC).", "Together these used 6.5 vCPU-minutes."]}}